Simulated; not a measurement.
{"formula": "Y2Pd2Pt4P", "space_group": "I4/mmm", "property": "optical response and colour of a metal", "method": {"name": "r²SCAN", "program": "dft", "known_error": "In our tests on 21 metals, its reflectance near 633 nm missed the measured one by 4 percentage points in the median, but by 19 to 28 in copper, TiN and AuAl₂, and in an earlier test by 38 in VN."}, "notes": ["The spectrum is that of independent particles, without local fields or spin–orbit coupling. The free electrons' damping isn't calculated, but taken as 0.1 eV. The transitions between bands are smeared by 0.1 eV, and their lifetimes, which would smooth peaks and dips, are left out.", "A reflectance is a flat surface's at normal incidence, and the colour is that of its mirror reflection in daylight. They and ε are means over polarisations. The film is free-standing and has that mean ε, and the sunlight is AM1.5G. The sphere is far smaller than the wavelength, and a value for a range is a mean over photon energy.", "The lowest plasmon is taken as the first energy at which ε₁ rises through zero with an ε₂ under 2, or under 5 if that zero is sharp. The strongest peak of energy loss can lie far higher. Over 8 eV ε₁ often grazes zero, so the plasmon can be many eV wide, and another zero could have counted. Its energy hasn't been tested against measurement."], "values": {"unscreened_plasma_energy_of_free_electrons_eV": 4.48, "least_unscreened_plasma_energy_over_polarisations_eV": 2.82, "polarisation_of_plasmon_and_onset": "across c", "lowest_plasmon_eV": 11.42, "interband_onset_eV": null, "reflectance_percent": {"450 nm": 49, "550 nm": 49, "633 nm": 49, "650 nm": 50}, "permittivity_at_633_nm": {"ε1": -0.21, "ε2": 15}, "interband_ε2": {"0.5 eV": 87, "0.75 eV": 46, "1 eV": 27, "1.25 eV": 16, "1.5 eV": 15, "2 eV": 15, "3 eV": 11, "5 eV": 8.2}, "plasmonic_quality_−ε1/ε2_at_633_nm": 0.01, "colour_CIELAB": {"L*": 76, "a*": -1, "b*": 0, "C*": 1}, "sunlight_absorbed_by_an_opaque_piece_percent": 42, "daylight_through_a_10_nm_film_percent": 29, "width_of_hyperbolic_range_eV": 0.0, "absorption_of_a_small_sphere_in_water_um2_per_um3": {"400 to 700 nm": 18, "700 to 1350 nm": 7.2}, "mean_interband_ε2_from_800_to_2500_nm": 33}, "structure": {"cell": {"a": 6.093, "c": 8.551}, "sites": [["Y", "4d", 0, 0.5, 0.25], ["Pd", "4e", 0, 0, 0.2694], ["Pt", "8h", 0.2659, 0.2659, 0], ["P", "2a", 0, 0, 0]], "relaxed_in": "r²SCAN", "starting_structure": "a calculated one from the Alexandria database"}, "ground_state": {"method": "r²SCAN", "program": "dft", "energy_above_hull_meV_per_atom": 69, "magnetic_order": "none"}, "notes_on_the_results": {"notes": ["The free electrons' plasma energy is 4.48 eV (5.1 across c and 2.8 along c). The plasmon is given for light polarised across c, where the crystal conducts best. That polarisation's ε₁ first rises through zero at 3.38 eV, but with an ε₂ of 7.9 that is too damped to count as a plasmon. The lowest zero that is sharp, or has little loss, is the plasmon at 11.42 eV.", "Up to 8 eV, the mean ε₂ of the transitions between bands has a local peak of 10 at 4.4 eV. For light polarised across c, the ε₂ of the transitions between bands is already over 1 at 0.3 eV, the lowest energy that is looked at, so no onset is given. A clear window, in which it stays under 1 just above the plasmon, is looked for only where the plasmon lies under 5 eV.", "At 633 nm, by axis, ε is −1.4 + 16i across c and 2.1 + 13i along c. Depending on the polarisation, it reflects 52% across c and 44% along c, a contrast of 8 points.", "The absorption of a small sphere of it in water has no strong, clear peak between 0.5 and 5 eV, but rises to 52 μm² per μm³ by 5 eV. The sphere's plasmon needs ε₁ near −3.5 and a small ε₂.", "From 1.77 eV to 2.99 eV, ε₁ is negative for one polarisation and positive for another, and that is the widest of several such stretches. But to count as hyperbolic it has to be larger in size than ε₂ in both, and no such range is 0.05 eV wide. Within that stretch it comes nearest at 2.53 eV, where ε is −2.9 + 14i across c and 3.2 + 15i along c."]}, "run_times": {"this_property": ["r²SCAN single point with independent-particle optics (9 atoms, 7×7×7 k-mesh, 157 bands, k·p interpolation between the k-points): 54 s on 4 vCPUs (AMD EPYC)."]}}